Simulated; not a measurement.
{"formula": "EuPd2Cu3", "space_group": "P6/mmm", "property": "optical response and colour of a metal", "method": {"name": "r²SCAN", "program": "dft", "known_error": "In our tests on 21 metals, its reflectance near 633 nm missed the measured one by 4 percentage points in the median, but by 19 to 28 in copper, TiN and AuAl₂, and in an earlier test by 38 in VN."}, "notes": ["The spectrum is that of independent particles, without local fields or spin–orbit coupling. The free electrons' damping isn't calculated, but taken as 0.1 eV. The transitions between bands are smeared by 0.1 eV, and their lifetimes, which would smooth peaks and dips, are left out.", "A reflectance is a flat surface's at normal incidence, and the colour is that of its mirror reflection in daylight. They and ε are means over polarisations. The film is free-standing and has that mean ε, and the sunlight is AM1.5G. The sphere is far smaller than the wavelength, and a value for a range is a mean over photon energy.", "r²SCAN puts the filled d bands of Cu too high, so any transitions from them begin too low, in a true metal by some tenths of an eV. These are the figures of the magnetic order that is given, and can change much with that order. The plasma energy and colour can be far off if the moments are false. r²SCAN misplaces the f levels of Eu, so the transitions from or to them are unreliable.", "The lowest plasmon is taken as the first energy at which ε₁ rises through zero with an ε₂ under 2, or under 5 if that zero is sharp.", "The remaining notes are on the crystal's structure and ground state.", "r²SCAN puts Eu's filled 4f levels too high, which narrows the gap of a compound of divalent Eu or closes it, and its volume can be 5% too small. It also binds trivalent Eu too weakly, by about 0.6 eV for each Eu atom beyond its usual error, in our test against measurement.", "r²SCAN can choose the wrong magnetic order in a metal."], "caution": "The crystal's structure or ground state is in some doubt; see the notes after the results.", "values": {"unscreened_plasma_energy_of_free_electrons_eV": 4.55, "least_unscreened_plasma_energy_over_polarisations_eV": 4.43, "polarisation_of_plasmon_and_onset": "none, as they are those of the mean ε", "lowest_plasmon_eV": null, "interband_onset_eV": null, "reflectance_percent": {"450 nm": 50, "550 nm": 54, "633 nm": 57, "650 nm": 58}, "permittivity_at_633_nm": {"ε1": -5.7, "ε2": 14}, "interband_ε2": {"0.5 eV": 67, "0.75 eV": 46, "1 eV": 32, "1.25 eV": 30, "1.5 eV": 21, "2 eV": 14, "3 eV": 11, "5 eV": 4.8}, "plasmonic_quality_−ε1/ε2_at_633_nm": 0.41, "colour_CIELAB": {"L*": 78, "a*": 1, "b*": 4, "C*": 4}, "sunlight_absorbed_by_an_opaque_piece_percent": 38, "daylight_through_a_10_nm_film_percent": 32, "width_of_hyperbolic_range_eV": 0.0, "absorption_of_a_small_sphere_in_water_um2_per_um3": {"400 to 700 nm": 20, "700 to 1350 nm": 5.9}, "mean_interband_ε2_from_800_to_2500_nm": 37}, "structure": {"cell": {"a": 5.172, "c": 4.236}, "sites": [["Eu", "1a", 0, 0, 0], ["Pd", "2c", "1/3", "2/3", 0], ["Cu", "3g", 0.5, 0, 0.5]], "relaxed_in": "r²SCAN", "starting_structure": "a calculated one from the Materials Project"}, "ground_state": {"method": "r²SCAN", "program": "dft", "energy_above_hull_meV_per_atom": 28, "magnetic_order": "ferromagnetic", "kind_of_order_is_decided_in_this_method": false}, "notes_on_the_results": {"notes": ["The free electrons' plasma energy is 4.55 eV (4.6 across c and 4.4 along c). The mean ε₁ first rises through zero at 8.19 eV, but with an ε₂ of 2.2 that is too damped to count as a plasmon. With such a loss a zero counts only if its width is under a fifth of its energy, and this one's width is 4.30 eV. The mean ε has no plasmon up to 24 eV. By axis, the lowest plasmons are: none under 8 eV (a zero at 2.68 eV is too damped) across c and 7.10 eV along c.", "The mean ε₂ of the transitions between bands is already over 1 at 0.3 eV, the lowest energy that is looked at, so no onset is given.", "At 633 nm, by axis, ε is −2.0 + 14i across c and −13 + 15i along c. Depending on the polarisation, it reflects 50% across c and 70% along c, a contrast of 20 points.", "The absorption of a small sphere of it in water has no strong, clear peak between 0.5 and 5 eV, but rises to 100 μm² per μm³ by 5 eV. The sphere's plasmon needs ε₁ near −3.5 and a small ε₂.", "From 7.10 eV to 8 eV, the highest that is looked at, ε₁ is negative for one polarisation and positive for another, and that is the widest of several such stretches. But to count as hyperbolic it has to be larger in size than ε₂ in both, and no such range is 0.05 eV wide. Within that stretch it comes nearest at 7.40 eV, where ε is −0.71 + 3.2i across c and 0.47 + 1.8i along c.", "The remaining notes are on the crystal's structure and ground state.", "The crystal lies 28 meV per atom above another structure of this formula, one built by analogy with a form of LaCu₃Al₂, in space group Cmmm.", "The magnetic order is undecided, since the lowest states are too close to rank with confidence."]}, "run_times": {"this_property": ["r²SCAN single point with independent-particle optics (6 atoms, 1,200 k-points, 111 bands, k·p interpolation between the k-points, spin-polarised): 1.9 min on 4 vCPUs (Intel Xeon)."]}}